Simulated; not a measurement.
{"formula": "Sr3Mn2TaO9", "space_group": "P-3m1", "property": "altermagnetism and spin splitting", "method": {"name": "r²SCAN+U (U = 1.7 eV on Mn)", "program": "dft", "known_error": "Its classing of a given order agreed with a second analysis for all 137 antiferromagnets in our tests, so it is as sure as the calculated order and structure."}, "notes": ["These values belong to the calculated collinear order, which may well not be the real one, and another order would have others.", "The values leave out spin–orbit coupling.", "The remaining notes are on the crystal's structure and ground state.", "In our tests on oxides, the gap in r²SCAN with a U missed measured ones by 0.5 eV on average, and was about as often too wide as too narrow.", "r²SCAN+U can choose the wrong magnetic order, or give one to a crystal that really has none."], "caution": "The crystal's structure or ground state is in some doubt; see the notes after the results.", "structure": {"cell": {"a": 5.527, "c": 6.793}, "sites": [["Sr", "1a", 0, 0, 0], ["Sr", "2d", "1/3", "2/3", 0.3197], ["Mn", "2d", "1/3", "2/3", 0.8409], ["Ta", "1b", 0, 0, 0.5], ["O", "3e", 0.5, 0, 0], ["O", "6i", 0.1676, 0.8324, 0.6683]], "relaxed_in": "r²SCAN+U (U = 1.7 eV on Mn)", "starting_structure": "a calculated one from the Alexandria database"}, "values": {"is_altermagnet": false, "largest_spin_moment_within_a_sphere_μB": 2.99}, "ground_state": {"method": "r²SCAN+U", "program": "dft", "energy_above_hull_meV_per_atom": 0, "magnetic_order": "antiferromagnetic"}, "notes_on_the_results": {"notes": ["In the calculated order, spins are opposed in 2/3 of the Mn–Mn pairs at 3.85 Å and in 2/3 at 5.53 Å. The real crystal's pattern can be another.", "It isn't an altermagnet, since a translation takes one spin's atoms to the other's, which makes the two spins' bands the same at every k-point. None of the orders that were searched is one.", "The remaining notes are on the crystal's structure and ground state.", "In its magnetic order, a distortion strains the crystal by up to 2.6% and shifts atoms by up to 0.06 Å, which is averaged out in the structure that is given."]}}